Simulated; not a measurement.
{"formula": "BaMg3TiN4", "space_group": "Cm", "property": "second-order optical susceptibility", "method": {"name": "r²SCAN perturbation theory to third order, for the electrons at low frequency with the ions held", "program": "The DFT code, with our own scripts for the figures over directions", "known_error": "In our tests on 17 crystals with gaps over 1.5 eV in r²SCAN, a main entry was typically 15% from the one measured with infrared light and at worst 3 times it, in NaNO₂, and small entries were far rougher."}, "notes": ["The response has local fields but no excitons, and keeps r²SCAN's own gap, which is about 2.7 eV on its k-mesh, though a mesh can miss the band edges.", "d is half of χ⁽²⁾, in Voigt's notation with x along a, y along b and z normal to both. Symmetry, and Kleinman's at low frequency, gives the entries that aren't listed, and all change sign in the inverted crystal.", "A powder's d is Kurtz and Perry's root mean square over orientations, which ignores phase matching. The largest d is a size, without its sign.", "The remaining notes are on the crystal's structure and ground state.", "The gap in r²SCAN is typically 20 to 30% too narrow, by our tests."], "values": {"powder_d_pm_per_V": 15.1, "largest_d_with_pump_and_harmonic_polarised_alike_pm_per_V": 21.3, "light_polarised_for_that_d": "at θ = 44° from z and φ = 70° from x", "d_pm_per_V": {"d13": 16.2, "d32": 15.5, "d33": 7.14, "d31": -6.45, "d11": -5.27, "d12": -2.48}, "refractive_indices_for_light_polarised": {"at θ = 6° from z and φ = 180° from x": 2.394, "along b": 2.403, "at θ = 84° from z and φ = 0° from x": 2.47}, "miller_ratio_pm_per_V": 0.13}, "structure": {"cell": {"a": 11.807, "b": 3.516, "c": 8.434, "beta": 134.28}, "sites": [["Ba", "2a", 0, 0, 0], ["Mg", "2a", 0.1848, 0, 0.5553], ["Mg", "2a", 0.3748, 0, 0.1948], ["Mg", "2a", 0.651, 0, 0.8303], ["Ti", "2a", 0.8204, 0, 0.4572], ["N", "2a", 0.2541, 0, 0.8546], ["N", "2a", 0.4044, 0, 0.6183], ["N", "2a", 0.62, 0, 0.3696], ["N", "2a", 0.7781, 0, 0.1967]], "relaxed_in": "r²SCAN", "starting_structure": "a calculated one, made by putting other elements into a structure from the Materials Project or the Crystallography Open Database and relaxing it with the learned potential PET-OMat"}, "ground_state": {"method": "r²SCAN", "program": "dft", "energy_above_hull_meV_per_atom": 0, "magnetic_order": "none"}, "notes_on_the_results": {"notes": ["Miller's ratio is the powder's d over the cube of the mean linear susceptibility. The run bounds its own numerical error at 0.05 pm/V in an entry of d."]}, "run_times": {"this_property": ["r²SCAN DFPT Raman tensors and χ⁽²⁾ with their ground state (9 atoms, 147 k-points, further k-points of its own for the field's response): 51 s on 16 vCPUs (AMD EPYC)."]}}